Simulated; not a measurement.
{"formula": "Y2FeSn6", "space_group": "Cmmm", "property": "magnetic ground state among collinear orders", "method": {"name": "r²SCAN", "program": "dft", "known_error": "On metals of V to Ni other than oxides and halides in our tests, it told rightly whether a magnet has a net moment or is an antiferromagnet in 82 of 96, made strong magnets' net moments 14% too large on average, and gave moments to 13 of 22 that have no magnetic order. Its competing phases and elements may have used any of our builds. Put on one zero, their energies agreed within 0.13 meV per atom in nine of ten, but about one magnetic run in fifty ended in another state."}, "notes": ["The moments are spins alone, and a site's is that within a sphere whose radius is about 0.4 of its atom's shortest bond.", "The values with spin–orbit coupling rest on a further run, with no atom moved and the spins started along c. All the others leave it out.", "r²SCAN puts the magnetic metals Cr, Fe and Co too low in energy beside many of their compounds, so one that has been made can seem unstable, most of all where that element is among its competing phases. r²SCAN puts grey tin, the reference for Sn, about 0.1 eV per atom too far below white tin, the metal (against the real difference in Mehl et al., arXiv:2010.07168). So a metal's formation energy can be about 0.1 eV too high for each Sn atom, as our fit to measured intermetallics also finds, with a wide scatter. That changes its energy above the hull only where elemental Sn is a competing phase.", "Plain r²SCAN's moments in the antiferromagnetic metals that we tested were about right where the measured ones are large, but 1 to 2 μB too high where those are about 2 μB or less. Plain r²SCAN also gives moments, small or large, to many metals that have no magnetic order."], "caution": "Some of these results are doubtful; see the notes after them.", "values": {"magnetic_order": "antiferromagnetic", "kind_of_order_is_decided_in_this_method": true, "net_moment_μB_per_formula_unit": 0.0, "site_moments_μB": {"Fe": [2.5, -2.5]}, "with_spin_orbit": {"sizes_of_spin_moments_μB": {"Fe": 2.49}}, "without_it_on_the_same_k_points": {"sizes_of_spin_moments_μB": {"Fe": 2.49}}, "list_of_orders": [{"order": "the ground state's order (spins opposed in all of the Fe–Fe pairs at 4.35 Å, all at 4.43 Å and half at 11.78 Å)", "energy_meV_per_magnetic_atom": -48}, {"order": "spins opposed in none of the Fe–Fe pairs at 4.35 Å, all at 4.43 Å and none at 11.78 Å", "energy_meV_per_magnetic_atom": -8.8}, {"order": "spins opposed in none of the Fe–Fe pairs at 4.35 Å, all at 4.43 Å and all at 11.78 Å", "energy_meV_per_magnetic_atom": -6.9}, {"order": "spins opposed in all of the Fe–Fe pairs at 4.35 Å, none at 4.43 Å and half at 11.78 Å", "energy_meV_per_magnetic_atom": -5.1}, {"order": "parallel spins", "energy_meV_per_magnetic_atom": 0}]}, "structure": {"cell": {"a": 4.352, "b": 23.124, "c": 4.439}, "sites": [["Y", "4i", 0, 0.1768, 0], ["Fe", "2c", 0.5, 0, 0.5], ["Sn", "4i", 0, 0.4303, 0], ["Sn", "4j", 0, 0.0709, 0.5], ["Sn", "4j", 0, 0.2929, 0.5]], "relaxed_in": "r²SCAN", "starting_structure": "a calculated one from the Open Quantum Materials Database"}, "ground_state": {"method": "r²SCAN", "program": "dft", "energy_above_hull_meV_per_atom": 47}, "notes_on_the_results": {"notes": ["By their coarse meshes of k-points, the list's energies can be several meV off.", "Spins are opposed in all of the Fe–Fe pairs at 4.35 Å and in all at 4.44 Å. The spins form alternating (111) layers, 3.1 Å apart.", "This is the lowest state found from 11 collinear starts. The list's distances and energies, per Fe, are from rougher runs with fewer k-points, on the structure relaxed from parallel spins. With the two compared states relaxed and with the full k-points, this state lies 37 meV per Fe below parallel spins. The list leaves out further states, from −3.0 up."]}}